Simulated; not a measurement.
{"formula": "Ta3P6TeO24", "space_group": "R3", "property": "band gap and magnetic moments under pressure", "method": {"name": "r²SCAN, from cells of slightly less and more volume with the shape and atoms relaxed, at 0 K", "program": "dft", "known_error": "In our tests of r²SCAN on nine mostly stiff crystals without moments, the gap's dE/d ln V was on average 1.0 eV from the measured one and its dE/dP 7 meV per GPa, though a soft crystal's error per GPa can be many times that, and those tests say nothing of a magnet's slopes."}, "notes": ["The slopes leave out spin–orbit coupling, which can change them.", "The remaining notes are on the crystal's structure and ground state.", "The magnetic orders were compared without spin–orbit coupling, which is strong on Ta, and can change which is lowest.", "r²SCAN can choose the wrong magnetic order, or give one to a crystal that really has none."], "caution": "The crystal's structure or ground state is in some doubt; see the notes after the results.", "structure": {"cell": {"a": 8.737, "c": 22.33}, "sites": [["Ta", "3a", 0, 0, 0], ["Ta", "3a", 0, 0, 0.2149], ["Ta", "3a", 0, 0, 0.4973], ["P", "9b", -0.0028, 0.7161, 0.6065], ["P", "9b", 0.0158, 0.2831, 0.1053], ["Te", "3a", 0, 0, 0.7129], ["O", "9b", 0.0199, 0.1893, 0.163], ["O", "9b", 0.0134, 0.8234, 0.5499], ["O", "9b", 0.0723, 0.2157, 0.0514], ["O", "9b", 0.0759, 0.2419, 0.7649], ["O", "9b", 0.1459, 0.6701, 0.9298], ["O", "9b", 0.156, 0.4799, 0.114], ["O", "9b", 0.1863, 0.7382, 0.3249], ["O", "9b", 0.1747, 0.7301, 0.6192]], "relaxed_in": "r²SCAN", "starting_structure": "a guess, made by putting other elements into another crystal's structure, and relaxing or resizing it with learned potentials"}, "values": {"gap_slope_with_pressure_meV_per_GPa": 22.1, "gap_slope_with_log_volume_eV": -1.11, "least_direct_gap_slope_with_log_volume_eV": -1.09, "log_moment_slope_with_log_volume": null, "hydrostatic_bulk_modulus_GPa": 50.4}, "ground_state": {"method": "r²SCAN", "program": "dft", "energy_above_hull_meV_per_atom": 23, "band_gap_eV": 0.22, "band_gap_with_spin_orbit_eV": 0.17, "magnetic_order": "ferromagnetic"}, "notes_on_the_results": {"notes": ["With 1% less and more volume (steps of 0.01 in ln V), and the shape and atoms relaxed, in the same magnetic order, the pressure changes by +0.51 and −0.50 GPa, which is a bulk modulus of 50.4 GPa. Each 1% of volume changes a by 0.22% and c by 0.57%.", "The r²SCAN gap changes by +12 meV when squeezed and by −10 meV when stretched, so dE/d ln V is −1.11 eV and dE/dP is 22.1 meV per GPa.", "The least direct gap changes by +12 meV when squeezed and by −10 meV when stretched, so its dE/d ln V is −1.09 eV and its dE/dP is 21.6 meV per GPa.", "The moments are too weak for a slope, at 0.032 μB per atom. From the squeezed cell to the stretched one, the integral of the spin density's size is 0.032, 0.032 and 0.032 μB per atom.", "The remaining notes are on the crystal's structure and ground state.", "Without a U, the gap in r²SCAN of a compound with moments on an open d shell can be several times too narrow."]}, "run_times": {"this_property": ["r²SCAN relaxation in a fixed cell, 7 runs (34 atoms, 98 k-points, spin-polarised): from 52 s (2 steps) to 3.8 min (9 steps) on 16 vCPUs (AMD EPYC), summing to 15 min.", "r²SCAN single point with band energies, 3 runs (34 atoms, 98 k-points, bands at 45 k-points, spin-polarised): 59 to 64 s each on 16 vCPUs (AMD EPYC), summing to 3.0 min.", "Together these used 4.8 vCPU-hours."]}}